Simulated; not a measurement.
{"formula": "BaRhPtSn2", "space_group": "P4/nmm", "property": "magnetic moments under pressure", "method": {"name": "r²SCAN, from cells of slightly less and more volume with the shape and atoms relaxed, at 0 K", "program": "dft", "known_error": "In our tests of r²SCAN on three strongly magnetic metals, the net moment's fall with pressure was within 12% of the measured one in two of them, but three times too small in YFe₂, and in 29 crystals whose d ln m/d ln V was 1 or more, another meta-GGA found no magnetic order in half, and typically differed by a factor of two in the rest."}, "notes": ["The values leave out spin–orbit coupling."], "caution": "The crystal's structure or ground state is in some doubt; see the notes after the results.", "values": {"log_moment_slope_with_log_volume": null, "hydrostatic_bulk_modulus_GPa": 86.8}, "structure": {"origin_choice": 2, "cell": {"a": 4.674, "c": 10.864}, "sites": [["Ba", "2c", 0.25, 0.25, 0.2457], ["Rh", "2a", 0.75, 0.25, 0], ["Pt", "2c", 0.25, 0.25, 0.629], ["Sn", "2b", 0.75, 0.25, 0.5], ["Sn", "2c", 0.25, 0.25, 0.8825]], "relaxed_in": "r²SCAN", "starting_structure": "a guess, made by putting other elements into another crystal's structure, and relaxing or resizing it with learned potentials"}, "ground_state": {"method": "r²SCAN", "program": "dft", "energy_above_hull_meV_per_atom": 0, "magnetic_order": "ferromagnetic", "kind_of_order_is_decided_in_this_method": false}, "notes_on_the_results": {"notes": ["With 2% less and more volume (steps of 0.02 in ln V), and the shape and atoms relaxed, in the same magnetic order, the pressure changes by +1.79 and −1.68 GPa, which is a bulk modulus of 86.8 GPa. Each 1% of volume changes a by 0.44% and c by 0.13%.", "The moments are too weak for a slope, at 0.027 μB per atom. From the squeezed cell to the stretched one, the integral of the spin density's size is 0.000, 0.027 and 0.039 μB per atom.", "The remaining notes are on the crystal's structure and ground state.", "The magnetic order is undecided, since the lowest states are too close to rank with confidence. DFT often gives a metal weak moments that the real one lacks, so this one's may not be real."]}, "run_times": {"this_property": ["r²SCAN relaxation in a fixed cell, 8 runs (10 atoms, 384 k-points, spin-polarised): from 14 s (2 steps) to 46 s (4 steps) on 16 vCPUs, summing to 4.5 min."]}}